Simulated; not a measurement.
{"subject": "Segregation of C as an interstitial to the coincidence interface of Si-terminated NiSi2(111) with O-terminated α-quartz SiO2(0001)", "series": ["Guests as interstitials at the coincidence interface of Si-terminated NiSi2(111) with O-terminated α-quartz SiO2(0001), in which the guest changes", "C as an interstitial at the interfaces of NiSi2 (fluorite), in which the other material or the faces that meet changes"], "method": "Plane-wave PAW r²SCAN, at a cutoff of 540 eV, with no spin–orbit coupling, zero-point energy or entropy. The periodic cell has 179 sites and one guest for every 0.88 nm² of the interface, 10.1 Å from its images. Its size is fixed, and its second interface, whose atoms are held, is 16.6 Å away across the NiSi2. The learned potential PET-MAD proposed forms at the interface from 78 starts. r²SCAN relaxed 7 of those forms, mostly the likeliest to be lowest. The perfect crystal, in a cell of 96 sites, was searched likewise. The potential also started the guest on the host's sites, with that atom pushed into a hole or onto the face, and in further holes. Forms that DFT found lower from those are included. Throughout, the perfect crystal included, the guest is an added atom. It may prefer another sort of site, which isn't compared here. A guest beside a vacancy wasn't tried, and a large one may lie lower there. Nor was it tried on the sites of the SiO2 or inside that, where it may lie lower. Relaxations ran to 0.015 eV/Å, looser than the program's default, on 4 k-points with a Gaussian smearing of 0.25 eV. Each energy is a single point on 24 k-points, at a smearing of 0.15 eV, with a search for lower electronic states, extrapolated to no smearing. In those the program solves a few k-points and interpolates to the rest, which isn't its default, and the search's trials take a coarser mesh. The other cells' meshes are about as dense. The other methods are such single points on r²SCAN's lowest structures, scaled to their own volume of NiSi2: PBEsol (510 eV, lengths × 1.0007) and RPBE (510 eV, lengths × 1.0174). Neighbours are an element's atoms up to 1.25 times as far as its nearest. A Bader charge is left out where the program warned that the basins are ill-defined. A segregation energy is a form's energy less that of the guest's lowest form in the perfect crystal, so a negative one means that the interface binds it. Whether the guest would dissolve or precipitate isn't tested.", "known_errors": "In our tests on 6 cases at interfaces, twice the area moved the lowest segregation energy by 0.04 eV on average (8% of the mean size, and at most 0.11 eV), and the change in the work of separation by 0.07 eV on average (8% of the mean size, and at most 0.18 eV). Harder searches on other potentials found a form over 0.05 eV lower, in the bulk or at the interface, in none of 20 random cases, and on the faces in 4 of 20. None of those tests had a compound wire or SiO2. An added guest in a conducting compound has many forms. ", "lab_check": "Too few measurements could be compared to pass or fail our segregation energies at interfaces. Against the only one, a loosely measured enthalpy at Al's interface with Al₂O₃, r²SCAN bound the guest too weakly, by 57% of the measured size.", "clean_interface": {"method": "r²SCAN", "surface_cells_of_wire_and_partner": [7, 4], "angle_between_their_shortest_lattice_vectors_deg": 19.1, "wire_strain_percent": 0, "partner_principal_strains_percent": [2.4, 2.4], "wire_thickness_A": 16.6, "partner_thickness_A": 10.9, "wire_atoms_in_a_full_layer": 21, "wire_atoms_added_at_the_interface": 6, "wires_outer_layers": [{"atoms": 27, "spacing_from_the_partners_first_layer_A": 3.17}], "pairs_across_the_interface": {"Ni-O": {"shortest_A": 3.16}, "Ni-Si": {"shortest_A": 3.82}, "Si-O": {"shortest_A": 1.61, "within_2.12_A": {"pairs_per_nm2": 9.1, "mean_A": 1.64}}, "Si-Si": {"shortest_A": 3.04}}, "a_layer_of_the_wire": "It has 3 planes, over which its values are means. The outermost plane is 1.77 Å from the partner's first layer.", "work_of_separation_J_m2": 5.64, "parted_face": "The faces keep the interface's own arrangement or number of atoms, so they aren't both perfect.", "work_of_adhesion_against_a_perfect_face_J_m2": 4.92, "work_of_parting_one_layer_within_the_wire_J_m2": 2.64, "bonds_that_the_partners_bare_face_formed_A": {"O-O": [1.61, 1.61, 1.61, 1.62]}, "partner": "Every layer of it has distorted, by 0.22 to 0.83 Å.", "found_by": "learned potentials' searches over translations and the number of the wire's formula units, with the lowest forms relaxed in r²SCAN. The orientation and termination were chosen, and the interface was kept sharp.", "antisites": "The clean interface already has Ni on a site of the crystal's Si (4.9 Å from the plane). Sites here are named by their atoms in the clean cell. So a guest or vacancy in such an atom's place is really on the other sublattice, and its binding includes that antisite's removal, while the other element in its place restores the crystal's order."}, "in_the_perfect_crystal": [{"form": "interstitial", "r²SCAN": {"nearest_site_of_the_clean_cell_A": 1.33, "guest_to_neighbours_A": {"Si": [1.78, 1.85, 1.86], "Ni": [1.91]}, "guest_Voronoi_volume_A3": 10.0, "largest_move_of_the_host_A": 0.53, "guest_Bader_charge_e": -2.5}}], "at_the_interface": [{"form": "interstitial, 1.1 Å from the plane", "such_places_per_nm2": 1.14, "r²SCAN": {"nearest_site_of_the_clean_cell_A": 1.84, "guest_to_neighbours_A": {"Si": [1.78, 1.86, 1.93], "Ni": [2.05]}, "guest_Voronoi_volume_A3": 13.9, "largest_move_of_the_host_A": 0.65, "guest_Bader_charge_e": -2.48, "segregation_energy_eV": -2.25}}, {"form": "interstitial, 1.0 Å from the plane", "such_places_per_nm2": 1.14, "r²SCAN": {"nearest_site_of_the_clean_cell_A": 1.59, "guest_to_neighbours_A": {"Si": [1.81, 1.84, 1.93], "Ni": [2.04]}, "guest_Voronoi_volume_A3": 14.0, "largest_move_of_the_host_A": 0.58, "guest_Bader_charge_e": -2.34, "segregation_energy_eV": -2.19}}, {"form": "interstitial, 0.2 Å from the plane", "such_places_per_nm2": 1.14, "r²SCAN": {"nearest_site_of_the_clean_cell_A": 1.15, "guest_to_neighbours_A": {"Si": [1.79, 1.84, 1.87, 1.91], "O": [2.43, 2.8, 3.03]}, "guest_Voronoi_volume_A3": 10.8, "largest_move_of_the_host_A": 0.97, "segregation_energy_eV": -2.16}}, {"form": "interstitial, 0.8 Å from the plane", "such_places_per_nm2": 1.14, "r²SCAN": {"nearest_site_of_the_clean_cell_A": 1.2, "guest_to_neighbours_A": {"Si": [1.77, 1.78], "Ni": [1.9, 2.08]}, "guest_Voronoi_volume_A3": 12.7, "largest_move_of_the_host_A": 0.74, "guest_Bader_charge_e": -2.02, "segregation_energy_eV": -2.02}}, {"form": "interstitial, on the plane", "such_places_per_nm2": 1.14, "r²SCAN": {"nearest_site_of_the_clean_cell_A": 1.53, "guest_to_neighbours_A": {"Si": [1.82, 1.88, 1.93], "Ni": [2.01]}, "guest_Voronoi_volume_A3": 11.5, "largest_move_of_the_host_A": 0.5, "guest_Bader_charge_e": -2.38, "segregation_energy_eV": -2.0}}, {"form": "interstitial, 0.5 Å from the plane", "such_places_per_nm2": 1.14, "r²SCAN": {"nearest_site_of_the_clean_cell_A": 1.28, "guest_to_neighbours_A": {"Si": [1.78, 1.8, 1.8]}, "guest_Voronoi_volume_A3": 13.1, "largest_move_of_the_host_A": 0.53, "guest_Bader_charge_e": -2.6, "segregation_energy_eV": -1.86}}], "lowest_form": {"segregation_energy_eV": {"r²SCAN": -2.25, "PBEsol": -2.06, "RPBE": -2.0}, "agreement": "The methods agree on the sign. In r²SCAN, PBEsol and RPBE the interface binds the guest. They span 0.25 eV, or 11% of the largest."}, "cohesion": {"method": "The cell is parted between its two materials by 13 Å of vacuum, with a dipole correction, and relaxed. The change in the work of separation is the guest's energy on the faces less that in its lowest form at the interface (Rice and Wang's measure), so a positive one strengthens it and a negative one embrittles it. This is ideal brittle parting, with no plasticity, and it matters only as far as the guest gathers there. r²SCAN relaxed 6 of the potential's forms on the faces. The two materials stay joined at the cell's second interface.", "lab_check": "This sort missed its lab check, of the sign of a guest's effect on adhesion. With the guest in the lowest form that counted on either face, r²SCAN (in some cases r²SCAN+rVV10) had the right sign in 12 of 13 cases where it lowers a measured adhesion, and in 6 of 11 where it raises one (3 of 11 before we found values on oxides' faces unsound, and stopped counting them). With the guest kept on the wire's face those were 9 of 13 and 9 of 11. Most of the measurements are loose, and a bare face can be far more reactive than a real one.", "doubts": ["The bare oxygen-rich face is far more reactive than a real one, and the lowest way of pairing its oxygens wasn't searched for."], "with_the_guest_on_the_face_of_the_wire": {"form": "added, 0.5 Å beneath the outermost plane of the face of NiSi2, though open to the vacuum", "r²SCAN": {"guest_to_neighbours_A": {"Si": [1.86, 1.88, 1.89], "Ni": [2.1]}, "largest_move_of_the_host_A": 1.16, "guest_Bader_charge_e": -2.36, "change_in_work_function_eV": -0.16, "segregation_energy_eV": -2.43}, "change_in_work_of_separation_eV_per_guest": {"r²SCAN": -0.18, "PBEsol": -0.24, "RPBE": -0.15}, "at_this_coverage": {"r²SCAN": {"J_m2": -0.03, "percent_of_the_clean_work": -0.6}}, "agreement": "The methods agree on the sign. In r²SCAN, PBEsol and RPBE it lowers the work of this parting, which may not be the easiest. They span 0.09 eV, or 38% of the largest."}, "with_the_guest_on_the_face_of_the_other_material": "No value is given. That parting may be the easier one.", "notes_on_the_results": {"doubts": ["The clean NiSi2 parts more easily within itself, so this isn't where the joint would break, and its own atoms may also gain by staying on the other face."]}}, "structure": {"about": "The lowest form at the interface, relaxed in r²SCAN, in Å, from the guest outwards. The interface is normal to z.", "cell": [[9.52, 3.298, 0.0], [-7.616, 6.596, 0.0], [-0.195, -0.336, 27.53]], "atoms": "C 0.00 0.00 0.00; Si -0.75 -0.80 1.41; Si 1.68 -0.48 -0.65; Si -1.52 -0.23 -1.18; Ni 0.31 1.08 -1.72; O -1.97 0.06 2.02; O 0.32 -1.18 2.56; Si 0.25 -1.29 -2.62; Si -1.42 -2.97 0.45; Si 0.22 3.31 -0.94; Ni -1.66 -2.41 -1.91; Si -1.66 2.08 -2.40; O 2.79 1.42 1.85; Ni 2.11 -2.38 -1.86; Si 0.27 -3.53 -1.10; Si 2.32 1.92 -2.48; O 0.69 1.94 3.38; Ni 3.73 -1.35 -0.15; Ni -3.51 0.82 -1.74; Si 3.92 0.50 1.09; Si 1.28 -2.35 3.11; Si 0.28 0.92 -4.00; Si -2.73 1.14 2.94; O 2.03 -3.22 1.96; Si 2.06 2.55 2.77; Ni 4.06 0.91 -1.16; O -3.16 2.47 2.11; O 1.65 3.88 1.93; Si 0.38 4.54 1.12; Si -3.74 -1.43 -2.49; O -1.80 1.62 4.17; Si 3.51 -3.09 1.27; Si -3.64 3.04 -1.05; O 2.40 -1.56 3.95; Si 4.00 -1.10 -2.57; Si -1.63 -2.40 -4.14; Si -0.30 1.95 4.66; Ni 0.31 -1.28 -4.89; O 0.35 -3.36 3.98; Si 2.18 -2.43 -4.11; O -4.03 0.38 3.52; O -2.31 -3.16 3.73; Si -3.53 0.88 -4.02; Ni -1.63 2.00 -4.77; Si -5.46 -0.15 -0.94; Ni 4.03 0.89 -3.78; O 5.15 0.36 2.18; O -0.95 -1.57 5.35; Ni 2.07 2.03 -4.87; O 0.19 0.81 5.69; Si -1.06 -3.06 4.76; Si -1.61 -0.17 -5.56; O 3.02 2.98 3.98; Si 2.26 -0.15 -5.52; Ni -3.47 -1.26 -4.85; Si 6.07 -0.16 -0.89; Si -5.42 1.97 -2.50; Si 3.69 -1.62 4.91; Si 0.23 3.11 -5.58; O -0.30 3.38 5.42; Si -0.42 -0.48 6.43; Ni 5.85 -2.29 -1.77; Ni 4.06 -1.41 -4.91; Si 0.27 -3.53 -5.56; O 5.06 -1.48 4.07; Si 6.03 -0.72 3.03; Si -5.07 -0.04 4.67; O 3.61 -0.39 5.94; Si -3.54 3.04 -5.56; O -4.60 -1.39 5.45; Si 0.30 -1.30 -7.15; O 6.72 -1.92 2.16; O -1.29 -4.11 5.94; O 3.65 -3.04 5.65; O 0.78 -1.07 7.34; O -1.73 -0.05 7.27; Ni -5.45 1.93 -4.84; Si -1.63 1.99 -7.10; Si 5.94 -2.38 -4.04; Ni -7.31 0.89 -1.83; Si 2.17 1.98 -7.13; Si -5.46 -0.33 -5.48; O -5.21 1.18 5.70; Si 4.25 0.95 6.58; Si 0.12 4.40 6.59; Ni -1.63 -0.20 -7.88; Si 5.88 -0.16 -5.50; Si -3.54 -1.32 -7.12; O 3.05 1.77 7.26; Ni 2.18 -0.20 -7.93; O 1.63 -3.56 7.29; Si 4.08 -1.31 -7.16; Si 7.86 -1.34 -2.52; Si -4.68 2.43 6.56; O 1.37 3.82 7.41; Si -7.37 0.87 -4.07; Ni 0.26 3.08 -7.91; O -3.54 1.94 7.57; Ni 0.28 -3.53 -7.87; Si 1.01 -2.40 8.24; Si -2.58 0.86 8.29; Si 0.27 0.89 -8.67; Si 2.23 2.75 8.23; Si -1.62 -2.41 -8.63; Ni -3.53 3.07 -7.88; Si -5.43 1.94 -7.12; Si 2.19 -2.43 -8.63; O -0.46 -2.74 8.81; O 1.19 1.82 9.05; Ni 7.85 -1.30 -4.84; O 5.36 0.48 7.66; Si -3.54 0.88 -8.64; O -1.52 1.73 9.16; Ni -5.45 -0.24 -7.91; Si 4.09 0.87 -8.69; O -3.56 -0.17 9.08; Ni 5.99 -0.22 -7.91; O 2.04 -2.24 9.46; Si -0.12 1.69 9.97; O 6.47 -1.91 7.57; Si -1.62 -0.21 -10.21; Si 5.80 -0.80 8.55; O 4.50 -1.41 9.30; Si 2.17 -0.22 -10.25; Si -1.34 -2.93 10.15; Si 0.28 3.07 -10.24; Si 7.86 -1.31 -7.13; O -0.07 0.27 10.75; Si 0.30 -3.53 -10.20; Si 5.98 -2.42 -8.69; Si 3.30 -1.70 10.32; Ni 0.26 0.88 -10.97; O -6.22 0.28 9.11; Si -4.85 0.23 9.98; O -1.78 -1.58 10.95; Si -3.52 3.07 -10.21; Ni -1.58 -2.42 -10.92; Si -7.35 0.88 -8.64; Ni 2.19 -2.43 -10.92; O -0.07 2.90 11.05; O 2.74 -0.41 11.14; Ni -3.53 0.89 -10.93; O -4.44 1.67 10.58; Si -5.44 -0.24 -10.24; O -0.41 -3.86 11.10; Ni 4.11 0.84 -11.01; Ni -1.62 4.12 -11.00; Si 0.31 -1.32 -11.79; O 6.83 -0.37 9.70; Si 6.01 -0.25 -10.25; Si -1.03 -0.44 11.90; Si 2.18 1.98 -11.74; Si -1.66 1.93 -11.91; Si -3.48 -1.30 -11.67; O -5.14 -0.81 11.19; O 3.77 -2.72 11.54; Si 4.09 -1.38 -11.79; Si 2.06 -0.43 12.66; Si -3.93 2.26 12.04; Si 0.05 2.75 12.69; Si -5.43 1.98 -11.78; Ni -7.33 0.88 -10.95; Si 0.05 -3.84 12.69; Si 0.25 0.91 -13.36; Ni -1.91 1.47 13.27; Ni 0.18 -1.61 13.48; Si -1.55 -2.40 -13.34; Si 2.21 -2.43 -13.32; Ni 1.96 1.68 13.57; Si -3.56 0.83 -13.34; Si -5.61 -0.60 12.76; Si 4.05 0.84 -13.39; Si -1.65 4.03 -13.42; Ni 3.92 -1.70 13.51; Si 5.86 -0.54 12.90; Si 7.90 -1.32 -11.71; Ni -3.75 -1.71 13.68; Ni -5.64 1.67 13.51; Si -7.33 0.90 -13.41; Ni 7.68 -1.70 13.62"}, "run_times": ["relaxations with the learned potential PET-MAD, which propose the guest's sites, 4 runs (96 to 179 atoms): 238 to 1,489 s each on 16 vCPUs (AMD EPYC).", "r²SCAN relaxation, 18 runs (96 to 180 atoms): 122 to 1,277 s each on 8 vCPUs (AMD EPYC, Intel Xeon).", "r²SCAN single point, with a search for lower electronic states, in the DFT code, 2 runs (96 to 97 atoms): 524 to 709 s each on 8 vCPUs (AMD EPYC).", "PBEsol stresses of the perfect crystal, for its lattice, in the DFT code (3 atoms): 6 s on 16 vCPUs (AMD EPYC).", "PBEsol single point, with a search for lower electronic states, in the DFT code, 2 runs (96 to 97 atoms): 185 to 288 s each on 8 vCPUs (AMD EPYC, Intel Xeon).", "RPBE stresses of the perfect crystal, for its lattice, in the DFT code (3 atoms): 6 s on 16 vCPUs (AMD EPYC).", "RPBE single point, with a search for lower electronic states, in the DFT code, 2 runs (96 to 97 atoms): 275 to 368 s each on 8 vCPUs (Intel Xeon).", "r²SCAN single point, with a search for lower electronic states, in the DFT code, 10 runs (179 to 180 atoms): 653 to 3,480 s each on 16 vCPUs (AMD EPYC, Intel Xeon).", "PBEsol single point, with a search for lower electronic states, in the DFT code, 3 runs (179 to 180 atoms): 385 to 404 s each on 16 vCPUs (AMD EPYC, Intel Xeon).", "RPBE single point, with a search for lower electronic states, in the DFT code, 3 runs (179 to 180 atoms): 394 to 550 s each on 16 vCPUs (AMD EPYC, Intel Xeon).", "r²SCAN relaxation, 11 runs (179 to 180 atoms): 240 to 1,125 s each on 16 vCPUs (AMD EPYC, AMD EPYC 9755, Intel Xeon, Intel Xeon 6975P-C).", "r²SCAN relaxation, 2 runs (179 to 180 atoms): 18 to 20 s each on one H100.", "r²SCAN single point, with a search for lower electronic states, in the DFT code (180 atoms): 61 s on one H100.", "PBEsol single point, with a search for lower electronic states, in the DFT code, 2 runs (180 atoms): 34 to 42 s each on one H100.", "RPBE single point, with a search for lower electronic states, in the DFT code, 2 runs (180 atoms): 31 to 34 s each on one H100."]}